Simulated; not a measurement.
{"formula": "Ba2Sb2As", "space_group": "Immm", "property": "electric field gradients and quadrupole couplings", "method": {"name": "r²SCAN+rVV10", "program": "dft", "known_error": "In our tests on 74 crystals, 83 quadrupole couplings of various elements lay typically 10% from the measured ones, and within 25% four times in five, though small ones can be far off."}, "notes": ["The gradients are for atoms at rest. Vzz is the tensor's principal value of largest size. A coupling is the size of eQVzz/h, for the isotope's tabulated quadrupole moment Q (Stone, IAEA, INDC(NDS)-0833, 2021).", "Spin–orbit coupling is left out, which can move the gradients at and beside Sb. In our tests it moved some heavy elements' by next to nothing, and Bi's in Bi₂Se₃ by over half."], "caution": "Some of these results are doubtful; see the notes after them.", "structure": {"cell": {"a": 4.4, "b": 7.601, "c": 10.047}, "sites": [["Ba", "4i", 0, 0, 0.2661], ["Sb", "4g", 0, 0.2931, 0], ["As", "2b", 0, 0.5, 0.5]], "relaxed_in": "r²SCAN+rVV10", "starting_structure": "a guess, made by putting other elements into another crystal's structure, and relaxing or resizing it with learned potentials"}, "values": {"sites": {"Ba": {"Vzz_1e21_V_per_m2": -5.13, "asymmetry": 0.67, "isotope": "137Ba", "quadrupole_coupling_size_MHz": 29.3, "highest_NQR_line_MHz": 15.7}, "Sb": {"Vzz_1e21_V_per_m2": -39.6, "asymmetry": 0.7, "isotope": "121Sb", "quadrupole_coupling_size_MHz": 520, "highest_NQR_line_MHz": 145}, "As": {"Vzz_1e21_V_per_m2": -37.0, "asymmetry": 0.45, "Vzz_axis": "along c", "isotope": "75As", "quadrupole_coupling_size_MHz": 278, "highest_NQR_line_MHz": 144}}}, "ground_state": {"method": "r²SCAN+rVV10", "program": "dft", "energy_above_hull_meV_per_atom": 125, "magnetic_order": "none"}, "notes_on_the_results": {"notes": ["By Löwdin's projections, As's p orbital along the axis of Vzz holds 1.50 electrons, and the two across it 0.98 each on average. These counts move charge from anions to cations, so they compare only between sites with like neighbours, and to about 0.03 electron. In our tests such counts followed large changes of a gradient, but not always those of about 10%.", "At Ba and Sb, a coarser mesh of k-points may change the gradient by up to a quarter, or by 0.04 × 10²¹ V/m² where it is small."]}, "run_times": {"this_property": ["r²SCAN+rVV10 single point with electric field gradients, 2 runs (5 atoms): 9 s (1,215 k-points) and 13 s (2,304 k-points) on 16 vCPUs (AMD EPYC).", "r²SCAN+rVV10 single point (5 atoms, 540 k-points): 27 s on 4 vCPUs (AMD EPYC).", "Together these used 7.7 vCPU-minutes."]}}